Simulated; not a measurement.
{"property": "core-level binding energies and their shifts (XPS)", "surface": "bare AlN(10-10)", "species": "CO2 (carbon dioxide), adsorbed whole. Its C is bonded to 1 N of the surface; 2 of its O are each bonded to 1 Al of the surface.", "structure_from": "r²SCAN+rVV10 in our DFT code relaxed it, after a search with a learned potential. It's the lowest structure found in which the adsorbate stays whole, and its reactions, which may lead lower, weren't searched for. In that functional it lies at -2.75 eV from the clean slab and the free adsorbate.", "series": ["Core levels after adsorption of oxidants on bare AlN(10-10), changing the oxidant", "Core levels after adsorption of CO2 on the bare nonpolar faces of hexagonal semiconductors, changing the compound"], "slab": "The slab was cut from the bulk crystal, with 4 bilayers and a bare, relaxed back. The lowest 2 are held. Here its cell has 48 Al, 48 N, 2 O and C in all, on 0.93 nm², which makes 1.08 of the added species per nm².", "definition": "A binding energy is the energy that takes one electron out of that atom's core shell, with the other electrons relaxed and the nuclei held, as in the main line of an X-ray photoelectron spectrum (XPS). It counts from the clean face's vacuum level, with the substrate's own lines held where they are on the clean face, as spectra are aligned in practice. A measured spectrum counts from the sample's Fermi level, and so lies several eV lower, so it's the distances between the lines here, the substrate's included, that compare with one. A shift is this line less the other, so that a positive one is a higher binding energy. Its initial-state part is the change in the depth of the shell's Kohn–Sham level without a hole, and its final-state part is the rest, which is negative where the hole is better screened. Satellites, multiplets and vibrations are left out.", "method": "Plane-wave PAW DFT in VASP 6.6.1, in r²SCAN, HSE06 and PBEsol, all on that one structure, with a cutoff of 450 eV, real-space projectors, Gaussian smearing of 0.05 eV, the Γ point, and the Coulomb kernel cut off across the vacuum. The PAW files are Al_GW, N_GW, O and C. Each energy is the difference of two self-consistent total energies, with and without the hole (ΔSCF). The hole is spherical and has no spin, and the rest of the core is frozen. The runs have no spin. The electron leaves the slab. Our own classical correction turns the thin slab, with a hole in every cell, into a thick solid with one hole. It treats the hole as a charge in a layered dielectric (after Komsa and Pasquarello, Phys. Rev. Lett. 110, 095505, 2013), whose permittivity is the slab's own answer to a field in r²SCAN. With a hole the bands' fillings are held, with few or no empty bands, so VASP's warnings of too few bands and of their order are expected. The energy is minimised until a step gains under 3 meV, or for at most 16 steps (twice, if those still gain over 30), in PBEsol from the ground state's orbitals, and then in each other functional from the last one's. That aims at the state which grows out of the ground state, though where the hole pulls an empty level down, electrons can drift into it. Charges are Bader's, from critic2, and count the hole's own. They're only a rough guide to a shift, since a hole makes its atom's basin swell, and the border between two atoms of one element moves easily. So a species' gain of Bader electrons overstates what the hole draws from the slab, most of all where its atom is bonded to the surface. A bond here is a distance within about 0.4 Å of the sum of two covalent radii.", "scale": "The calculation gives only differences, so each functional is made to match one measured line of each element, which no shift depends on: O 1s at 539.9 eV in H2O gas (as given by Ozaki et al., 2016); C 1s at 290.84 eV in CH4 gas (as given by Wang and Chong, 2025); Al 2p3/2 at 72.7 eV from the Fermi level in aluminium (as given by Preobrajenski et al., 2021), with HSE06 made to match r²SCAN on AlCl3 gas instead; N 1s at 405.52 eV in NH3 gas (as given by Jana and Herbert, 2023). ", "known_errors": "Our lab check was on OH, water and small molecules on oxides, half of them on TiO₂. r²SCAN missed 14 measured shifts between two lines of one element in one sample by 0.30 eV on average, or 11% of their mean size (HSE06 by 0.31 eV and PBEsol by 0.29 eV), and by 1.1 at most, and had the right sign in 14 of the 14 of 0.2 eV or more. It missed 4 distances between lines of unlike elements by 0.34 eV on average, or 0.16% (HSE06 by 0.26 eV and PBEsol by 0.53 eV), and by 0.5 at most. That met our own marks. It had no case like this one, with such a species on this sort of substrate, so these values' errors may be larger. The scale of Al is set in a metallic crystal, and carries over to other materials less well. On such scales r²SCAN's binding energies of gases were off from measurements by -0.1 to +0.1 eV for Sn, -1.2 to -0.3 eV for Ti, -1.1 to -0.3 eV for Cr, +0.3 to +0.4 eV for Fe and +0.2 to +0.9 eV for Co (at most 0.3%), and no other element was tested. A distance between such a line and another element's has that error too, and shifts between like compounds should be surer. On the molecules by which we chose the PAW files, r²SCAN's shifts differed on average from those of all-electron PySCF, whose whole core relaxes, by 0.03 eV for O (2%; 8 molecules; 0.05 eV in the final-state part alone), 0.05 eV for C (1%; 10 molecules; 0.03 eV in the final-state part alone), 0.15 eV for Al (6%; 6 molecules; 0.09 eV in the final-state part alone) and 0.04 eV for N (1%; 8 molecules; 0.02 eV in the final-state part alone). In tests on a few insulators and semiconductors, a line moved by 0.03 eV on average and 0.16 at most with the holes twice as far apart, at the same coverage (21 holes, in PBEsol); by 0.03 eV on average and 0.10 at most with a thicker slab (9 holes, in PBEsol); by 0.01 eV on average and 0.08 at most with a finer k-mesh (15 holes, in PBEsol); by 0.03 eV on average and 0.13 at most with a cutoff of 600 eV and exact projectors (9 holes, in r²SCAN). Between our thin slabs of one compound, the distance of the substrate's own lines from each other varies by up to about 0.4 eV (0.7 in SrTiO₃). No shift of a surface species from a free molecule was checked against measurements, and such a one also has the error of the face's vacuum level. The lines are for this coverage, and include the field of the species in the other cells. In three PBEsol tests outside metals, a quarter of the coverage moved a line by 0.14 to 0.37 eV, or 14 to 27% of the species' change to the vacuum level. A line also depends on its structure: bonds 0.02 Å shorter moved one molecule's Hf 4f by 0.22 eV.", "substrate": {"about": "Its own lines are of a hole on one atom near the clean slab's middle, which is only 4 Å under its outermost atoms, moved by their initial-state shifts to the mean of that element's atoms there.", "binding_energy_eV": {"Al 2p3/2": {"r²SCAN": 77.53, "HSE06": 77.4, "PBEsol": 77.48}, "N 1s": {"r²SCAN": 401.11, "HSE06": 401.12, "PBEsol": 401.35}}, "electronic_permittivity_in_the_slab's_middle_in_r²SCAN": 4.3, "change_of_the_vacuum_level_from_the_clean_face's_in_r²SCAN_eV": 0.59}, "lines": [{"line": "O 1s", "atom": "O1", "which_is": "O in CO2, bonded to C, and to Al of the surface", "atoms_like_it_with_itself": 2, "bond_lengths_ang": {"C": [1.3], "surface Al": [1.98]}, "height_over_the_clean_face's_outermost_heavy_atom_ang": 1.7, "binding_energy_eV": {"r²SCAN": 537.12, "HSE06": 537.09, "PBEsol": 537.17}, "shifts": [{"from": "free CO2's O bonded to C", "eV": {"r²SCAN": -4.32, "HSE06": -4.33, "PBEsol": -4.26}, "initial-state_part_in_r²SCAN_eV": -1.63, "final-state_part_in_r²SCAN_eV": -2.69}], "in_r²SCAN": {"bader_charge_without_and_with_the_hole_e": [-1.31, -0.74], "species'_gain_of_bader_electrons_with_the_hole": 0.39, "range_of_the_like_atoms'_initial-state_shifts_from_this_one_eV": [0.0, 0.12], "correction_for_the_hole's_images_already_included_eV": 3.47}}, {"line": "C 1s", "atom": "C2", "which_is": "C in CO2, bonded to 2 O, and to N of the surface", "atoms_like_it_with_itself": 1, "bond_lengths_ang": {"O": [1.27, 1.3], "surface N": [1.38]}, "height_over_the_clean_face's_outermost_heavy_atom_ang": 1.1, "doubt": "Its energy was slow to settle, probably as electrons drifted into a level that the hole pulls down. So every functional's value may include some or all of that transfer, and a measured line may be split, or lie higher. ", "binding_energy_eV": {"r²SCAN": 294.2, "HSE06": 294.46, "PBEsol": 294.03}, "shifts": [{"from": "free CO2's C bonded to 2 O", "eV": {"r²SCAN": -3.43, "HSE06": -3.45, "PBEsol": -3.35}, "initial-state_part_in_r²SCAN_eV": -0.21, "final-state_part_in_r²SCAN_eV": -3.22}], "in_r²SCAN": {"bader_charge_without_and_with_the_hole_e": [2.04, 0.69], "species'_gain_of_bader_electrons_with_the_hole": 0.95, "correction_for_the_hole's_images_already_included_eV": 3.35}}, {"line": "Al 2p3/2", "atom": "Al3", "which_is": "surface Al bonded to 3 N, and to O of the species", "atoms_like_it_with_itself": 1, "bond_lengths_ang": {"N": [1.81, 1.9, 1.9], "species O": [2.04]}, "height_over_the_clean_face's_outermost_heavy_atom_ang": 0.1, "binding_energy_eV": {"r²SCAN": 78.41, "HSE06": 78.32, "PBEsol": 78.32}, "shifts": [{"from": "the substrate's own line", "eV": {"r²SCAN": 0.88, "HSE06": 0.92, "PBEsol": 0.84}, "initial-state_part_in_r²SCAN_eV": 0.61, "final-state_part_in_r²SCAN_eV": 0.27}], "in_r²SCAN": {"bader_charge_without_and_with_the_hole_e": [2.41, 2.67], "correction_for_the_hole's_images_already_included_eV": 3.22}}, {"line": "Al 2p3/2", "atom": "Al4", "which_is": "surface Al bonded to 3 N, and to O of the species", "atoms_like_it_with_itself": 1, "bond_lengths_ang": {"N": [1.86, 1.86, 1.9], "species O": [1.98]}, "height_over_the_clean_face's_outermost_heavy_atom_ang": 0.0, "binding_energy_eV": {"r²SCAN": 79.14, "HSE06": 79.08, "PBEsol": 78.99}, "shifts": [{"from": "the substrate's own line", "eV": {"r²SCAN": 1.61, "HSE06": 1.68, "PBEsol": 1.51}, "initial-state_part_in_r²SCAN_eV": 1.37, "final-state_part_in_r²SCAN_eV": 0.24}], "in_r²SCAN": {"bader_charge_without_and_with_the_hole_e": [2.41, 2.64], "correction_for_the_hole's_images_already_included_eV": 3.22}}, {"line": "N 1s", "atom": "N5", "which_is": "surface N bonded to 3 Al, and to C of the species", "atoms_like_it_with_itself": 1, "bond_lengths_ang": {"Al": [1.88, 1.88, 1.9], "species C": [1.38]}, "height_over_the_clean_face's_outermost_heavy_atom_ang": -0.3, "binding_energy_eV": {"r²SCAN": 402.6, "HSE06": 402.65, "PBEsol": 402.76}, "shifts": [{"from": "the substrate's own line", "eV": {"r²SCAN": 1.49, "HSE06": 1.52, "PBEsol": 1.4}, "initial-state_part_in_r²SCAN_eV": 0.75, "final-state_part_in_r²SCAN_eV": 0.74}], "in_r²SCAN": {"bader_charge_without_and_with_the_hole_e": [-1.95, -1.55], "correction_for_the_hole's_images_already_included_eV": 3.27}}], "agreement_of_the_functionals": {"shifts_whose_sign_they_agree_on": 5, "shifts_whose_sign_they_disagree_on": 0, "their_mean_span": "0.11 eV, or 5% of the shifts' mean size"}, "clean_face's_top_atoms'_binding_energies_in_r²SCAN_eV": ["N bonded to 3 Al, 0.0 Å deep: 400.17", "Al bonded to 3 N, 0.2 Å deep: 78.31", "Al bonded to 4 N, 0.8 Å deep: 77.14", "N bonded to 4 Al, 0.8 Å deep: 401.69"], "structure": {"about": "In Å, with z along the outward normal. The atoms with lines are numbered, and the rest of the species and the slab's nearest atoms follow.", "cell_ang": [[10.556, 0.0, 0.0], [-4.685, 8.773, 0.0], [0.0, 0.0, 21.0]], "atoms": ["O1 0.00 0.00 0.00", "C2 -0.52 0.97 -0.68", "Al3 -1.77 3.32 -1.69", "Al4 0.48 -0.90 -1.69", "N5 -0.40 0.75 -2.03", "O -1.09 2.04 -0.26", "N -2.63 4.92 -1.69", "N -0.51 -2.24 -2.51", "N 2.15 -0.83 -2.51", "Al -2.13 0.44 -2.70", "Al 0.82 2.01 -2.70", "N -2.91 2.12 -2.61", "N -0.14 3.60 -2.61", "N -1.73 -0.07 -4.45", "N 1.02 1.39 -4.45", "Al -4.28 4.81 -2.45", "Al -1.62 6.24 -2.45", "N 2.37 2.10 -1.78", "N -3.06 -0.80 -1.78", "Al -0.81 -1.74 -4.39", "Al 1.89 -0.29 -4.39", "Al 3.21 0.55 -1.93", "Al -2.24 -2.36 -1.93", "Al -3.19 2.71 -4.40", "Al -0.48 4.15 -4.40", "Al 0.87 4.97 -1.94", "Al -4.61 2.04 -1.94", "Al -0.64 1.20 -5.29"]}, "run_times": ["the ground state of a slab in VASP, in PBEsol and then r²SCAN and then HSE06, with its answer to a field (99 atoms): 553 s on 16 vCPUs (Intel Xeon).", "a core hole of a slab in VASP, in PBEsol and then r²SCAN and then HSE06, 5 runs (99 atoms): 186 to 359 s each on 16 vCPUs (AMD EPYC, Intel Xeon)."]}